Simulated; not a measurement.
{"formula": "Ti3Ir2Pd", "space_group": "P4/mmm", "property": "orbital make-up of the electronic states", "method": {"name": "r²SCAN, with Löwdin's projections of the states", "program": "our DFT code", "known_error": "In our tests on 61 crystals, our DFT code and VASP agreed within 0.05 eV on a centre and 1 point on a share nine times in ten, but another choice of orbitals often changes a share by 10 to 60% of itself, and typically moves a centre by 0.1 eV, or by 0.3 for an early metal's d and 0.7 for a metal's p."}, "notes": ["Our DFT code projects the states on free atoms' orbitals, made orthogonal by Löwdin's method, and our own script averages over energy, so counts and shares are approximate.", "A shell's centre is the mean energy of the middle 80% of its filled states, over all its element's atoms, and its marks are the means around their 10% and 90% points. Its count includes its share of the bonds, so a formally empty shell has one too.", "Energies are from the Fermi level, and states are counted down to −12 eV, or −17 for Ti 3d. A shell may have gaps between its marks, so its centre is a mean and needn't be a level. Weight in a distant band can pull a mark far out, and the centre too.", "Densities of states are of both spins, and are converged to about 5%, except beside narrow peaks and in dips. Those at the Fermi level are averaged over about 0.1 eV, so beside a steep edge they take in its tail.", "The rest of the states lies in shells that aren't named, such as most elements' outer s, or in no orbital, as between the atoms. Most metals' empty p shells aren't projected on, so their neighbours' counts and shares take in part of that weight.", "These states are calculated without spin–orbit coupling, which would split Ir 5d.", "The remaining notes are on the crystal's structure and ground state.", "r²SCAN can give a metal moments that are too large, or that the real one lacks, and can choose the wrong order."], "values": {"filled_shells": {"Ti 3d": {"electrons_per_atom": 2.8, "centre_eV": -2.53, "lower_mark_eV": -5.2, "upper_mark_eV": -0.3}, "Ir 5d": {"electrons_per_atom": 7.9, "centre_eV": -3.75, "lower_mark_eV": -5.5, "upper_mark_eV": -2.0}, "Pd 4d": {"electrons_per_atom": 9.3, "centre_eV": -3.79, "lower_mark_eV": -5.0, "upper_mark_eV": -2.3}}, "states_at_the_fermi_level_per_eV_per_atom": 0.77, "mean_states_per_eV_per_atom_in_ranges_from_the_fermi_level": {"−1.5 to 0 eV": 0.59, "−0.3 to 0 eV": 0.65, "0 to 0.3 eV": 0.89, "0 to 1.5 eV": 1.21}, "shares_at_the_fermi_level_percent": {"Ti 3d": 67, "Ir 5d": 13, "Pd 4d": 6, "the rest": 14}, "states_at_the_fermi_level_per_eV_per_atom_of_its_element": {"Ti 3d": 1.03, "Ir 5d": 0.3, "Pd 4d": 0.28}}, "structure": {"cell": {"a": 2.912, "c": 10.711}, "sites": [["Ti", "1a", 0, 0, 0], ["Ti", "2g", 0, 0, 0.323], ["Ir", "2h", 0.5, 0.5, 0.1575], ["Pd", "1d", 0.5, 0.5, 0.5]], "relaxed_in": "r²SCAN", "starting_structure": "a calculated one from the Alexandria database"}, "ground_state": {"method": "r²SCAN", "program": "our DFT code", "energy_above_hull_meV_per_atom": 19, "magnetic_order": "ferromagnetic"}, "notes_on_the_results": {"notes": ["Within 1.5 eV of the Fermi level the density of states, per eV and atom and averaged over about 0.1 eV, is highest (1.60) at +1.40 eV. Within 1.5 eV of the Fermi level it is lowest (0.50) at −1.10 eV."]}, "run_times": {"this_property": ["Our DFT code, r²SCAN single point with density of states (6 atoms, 576 k-points, 2,904-point k-mesh for the density of states, spin-polarised): 23 s on 16 vCPUs (AMD EPYC)."]}}